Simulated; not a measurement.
{"title": "NF₃ breaking its N–F bond, on bare TiN(111), ending in Ti", "sort": "an etchant's dissociation", "process": "chemical etching, by neutral molecules or atoms in a vacuum, with no ions, light or solvent", "equation": "the surface + NF₃(g) → 3 F (each on 3 Ti) + N (on 3 Ti)", "notation": "A star marks an atom that is bound to the rest of the solid, a dot a dangling bond, and (g) one molecule or atom in the gas.", "surface": "bare TiN(111), ending in Ti.", "molecules": ["NF₃, nitrogen trifluoride"], "series": [{"series": "A molecule breaks one of its bonds on a bare surface (the surface: bare TiN(111), ending in Ti)", "what_changes": "the etchant", "here": "NF₃"}, {"series": "A molecule breaks one of its bonds on a bare surface (the etchant: NF₃)", "what_changes": "the surface and its site", "here": "bare TiN(111), ending in Ti"}], "method": {"slab": "The slab was cut from the bulk crystal, with 7 atomic layers, of which 4 are Ti. The lowest 3 are held at the bulk's places. A held layer of O covers its back. For this record DFT relaxed all but the 48 held atoms of the slab's 96 (Ti₄₈N₃₆O₁₂), in a periodic cell of 10.35 by 10.35 Å at 120° (0.93 nm²) that is 25 Å high.", "dft": "Plane-wave PAW DFT, with a cutoff of 570 eV (around which the plane waves fade out), a 3×3 mesh of k-points shifted from Γ by 0.5 and 0.5 of a step, Gaussian smearing of 0.2 eV and a dipole correction. Each gas is one molecule in a box, at the same cutoff. Structures were converged on r²SCAN+rVV10's own forces, to 0.03 eV/Å unless a doubt says otherwise, by our optimiser, in which a learned potential only chooses the next point. Each energy is then a single point with a search for lower electronic states, magnetic ones included. The values in rev-vdW-DF2 and RPBE are such single points on r²SCAN+rVV10's structures, and not those methods' own minima or saddles. RPBE has no dispersion term, so can put a state that dispersion binds, as it does a large adsorbed molecule, far too high.", "search": "Paths were searched with the potential PET-MAD (PET-MAD-S 1.6, learned from r²SCAN without spin), with D3(BJ) added. From 2 choices of reacting atoms it relaxed 80 poses with the bonds half made, tried to climb from 2 of them to saddles, and drove the bonds from 10 other starts, and found 10 paths, repeats included. The choices were of these sorts: with only F drawn to Ti; with F drawn to Ti and N to Ti. One of the lowest paths was then tried in DFT. A lower path, or another reaction altogether, may exist. Any barrier between the gas and the path's start wasn't searched for in DFT. Beside those counts, a second search from 21 new starts, with another learned potential, offered DFT no further path. The lowest product was sought from poses of the whole gas, and then by 785 relaxations in another learned potential, with the fragments set down at random sites or as in like cases' products. DFT relaxed 2 of the forms that those searches gave. The times that are listed leave out those searches' runs on the potentials.", "zero_point_terms": "They are harmonic, from the vibrations of 8 atoms at and around the reacting bonds, with all the others held.", "warnings": "The optimiser's points go through the program's interface for dynamics, which can warn of a trajectory's energy whenever the search jumps to an unrelated structure. A real change of electronic state at a given structure shows against its single point, and is then listed as a doubt."}, "known_errors": ["This sort of step hasn't been checked against measurements. Where 17 saddles from the same search were set against experiments, mostly for small molecules on silicon and metals, r²SCAN+rVV10's energy from the gas was off by 0.38 eV on average (70% of their mean size), and too low in 16. In a related check of 14 measured bonds of H, O, Cl and I atoms to metals, r²SCAN+rVV10 overbound by a mean 12% (28% in the four with a halogen), where RPBE erred by 5%.", "In a random 44 steps with a whole barrier, a harder search from another seed moved that by a mean 0.04 eV (3%), and lowered no highest saddle by over 0.05 eV, but in two it found only a barrier 0.3 or 0.5 eV (5 or 48%) higher. Of eight with a partial or stray path, it lowered one by 1.05 eV (75% of those barriers' mean). Of 11 with no barrier, it gave a saddle in one. ", "Energies are electronic ones, extrapolated to no smearing, with no zero-point, thermal or entropy terms and no spin–orbit coupling. They hold for this slab and coverage, and the slab's size wasn't varied for this case."], "doubts": ["Some of these results are doubtful; see the notes after them."], "reacting_bonds": {"mechanism_searched": "One N–F bond parts. The halves were drawn towards open atoms of the surface, but are free to end anywhere, or to part further.", "site_and_mechanism": "with only F drawn to Ti", "bonds_to_break": ["F98–N97"], "pairs_that_the_search_drew_together": ["Ti73–F98"]}, "outcome": "No barrier was found along this path. DFT followed it downhill to the reacted state. It starts 0.12 eV below the reactants apart, with the gas's nearest atom 3.8 Å from one of the surface's. The lowest product found with the same fragments as the path's end is another form of 3 F (each on 3 Ti) + N (on 3 Ti). A separate search gave no usable product with just one of the gas's bonds parted.", "values": [{"quantity": "barrier from the path's start to its end", "definition": "No saddle was found, in r²SCAN+rVV10. The other methods didn't test that.", "eV": {"r²SCAN+rVV10": 0.0}}, {"quantity": "reaction energy", "definition": "The energy of the path's end less that of the reactants apart. It's negative where the step releases energy. The product is the minimum in which this path ends, and may not be the lowest.", "eV": {"r²SCAN+rVV10": -16.96, "rev-vdW-DF2": -16.32, "RPBE": -14.74}, "agreement": "The slab's 2 methods with dispersion agree on the sign, and span 0.64 eV, or 4% of r²SCAN+rVV10's value. RPBE, without dispersion, has the same sign as r²SCAN+rVV10.", "zero_point_term_to_add_eV": {"r²SCAN+rVV10": -0.03}}, {"quantity": "reaction energy to the lowest product found", "definition": "The energy of splitting into the same fragments, to the lowest product of a separate search over sites and conformers, which a learned potential proposed and DFT relaxed. No path to that product was calculated. This case's series take this value. In it N97 is bonded to Ti82, Ti79 and Ti83; F98 is bonded to Ti73, Ti84 and Ti82; F99 is bonded to Ti78, Ti76 and Ti79; F100 is bonded to Ti76, Ti84 and Ti75.", "eV": {"r²SCAN+rVV10": -17.92, "rev-vdW-DF2": -17.21, "RPBE": -15.51}, "agreement": "The slab's 2 methods with dispersion agree on the sign, and span 0.71 eV, or 4% of r²SCAN+rVV10's value. RPBE, without dispersion, has the same sign as r²SCAN+rVV10."}], "notes": ["In rev-vdW-DF2 the atoms' moments differ much from r²SCAN+rVV10's in the path's end.", "RPBE's values are less sure, since the program warned of the path's end (unconfirmed state).", "In RPBE the atoms' moments differ much from r²SCAN+rVV10's in the path's end."], "states": {"about": "All of these are r²SCAN+rVV10's, unless a key names another method. An atom's number is its place in the cell, and a bonded neighbour is any atom within about 1.3 times the sum of the covalent radii, which at a saddle can be a mere contact. Energies count from the surface before the step, with any arriving gas far away. Atoms' moments are Hirshfeld's. Where a molecule has no bound empty level, its LUMO is a state of its box. A d band's centre is taken from 10 eV below the Fermi level to 5 eV above. The dipole is the whole cell's, and is positive where its positive end is on top.", "in_order": [{"state": "the surface before the step", "is": "a minimum", "bonded_neighbours_Å": {"Ti73": "N70 2.06, N72 2.06, N61 2.06"}, "bader_charges_e": {"Ti73": 1.04}, "moments_muB": {"cell": 9.3, "Ti73": 0.79}, "work_function_eV": 4.57, "d_band_centres_from_the_fermi_level_eV": {"Ti73": 0.89}, "cell's_moment_by_method_muB": {"r²SCAN+rVV10": 9.3, "rev-vdW-DF2": 7.4, "RPBE": 8.1}, "dipole_e_Å": 0.73}, {"state": "the arriving gas", "is": "a molecule of NF₃", "lengths_Å": {"F98–N97": 1.38}, "bonded_neighbours_Å": {"N97": "F99 1.38, F100 1.38, F98 1.38", "F98": "N97 1.38"}, "bader_charges_e": {"N97": 0.88, "F98": -0.29}, "homo_lumo_gap_eV": {"r²SCAN+rVV10": 8.08}}, {"state": "the path's start", "is": "no minimum, but the point from which DFT's free relaxation began, as the potential's search placed it", "energy_eV": -0.12, "lengths_Å": {"F98–N97": 1.39, "Ti73–F98": 3.84}}, {"state": "the path's end", "is": "a minimum", "energy_eV": -16.96, "lengths_Å": {"F98–N97": 4.46, "Ti73–F98": 2.13}, "bonded_neighbours_Å": {"Ti73": "N61 2.04, N72 2.05, N70 2.05, F99 2.11, F98 2.13", "N97": "Ti76 1.87, Ti79 1.96, Ti77 2.00", "F98": "Ti73 2.13, Ti84 2.13, Ti82 2.17"}, "bader_charges_e": {"Ti73": 1.61, "N97": -1.46, "F98": -0.82, "sum over the atoms from the gas": -3.9}, "moments_muB": {"cell": 4.52, "Ti73": 0.12, "N97": 0.01, "F98": 0.02}, "work_function_eV": 4.53, "dipole_e_Å": 0.74, "other_bonds_since_the_reactants": "Ti73–F99, Ti74–F99, Ti75–F100, Ti76–N97, Ti76–F100, Ti77–N97, Ti77–F99, Ti79–N97 and 3 more formed, and N97–F99 and N97–F100 parted"}]}, "structures": {"about": "Positions in Å of the reacting groups and the atoms that hold them, with the vacuum along +z. The minima and saddles are r²SCAN+rVV10's. The slab is periodic in its plane, so two bonded atoms may be printed a cell apart.", "the path's start": "N61 -3.45 8.96 13.08; N70 -6.04 7.47 13.08; N72 -3.45 5.97 13.08; Ti73 -4.31 7.47 14.21; Ti74 -4.31 10.46 14.21; Ti75 -1.72 2.99 14.21; Ti76 -1.72 5.97 14.21; Ti77 -1.72 8.96 14.21; Ti79 0.86 7.47 14.21; Ti82 -6.90 5.97 14.21; Ti84 -4.31 4.48 14.21; N97 -4.21 8.31 19.05; F98 -4.22 7.35 18.05; F99 -5.06 9.27 18.51; F100 -2.98 8.90 18.86", "the path's end": "N61 -3.44 8.96 13.02; N70 -6.04 7.47 13.10; N72 -3.46 5.98 13.11; Ti73 -4.30 7.52 14.18; Ti74 -4.30 10.40 14.25; Ti75 -1.70 2.98 14.21; Ti76 -1.63 6.06 14.34; Ti77 -1.70 8.86 14.30; Ti79 0.75 7.48 14.29; Ti82 -6.91 5.99 14.22; Ti84 -4.34 4.44 14.21; N97 -0.87 7.41 15.39; F98 -5.11 6.01 15.44; F99 -3.52 8.94 15.54; F100 -2.59 4.55 15.41"}, "notes_on_the_results": {"doubts": ["This slab's lowest state is magnetic in r²SCAN+rVV10, and more weakly so in RPBE, which wasn't checked against a measurement.", "The program warned of the electronic state or energy of the lowest product (unconfirmed state).", "By the path's end, N97–F99 and N97–F100 parted too. The search didn't ask for that, and the energies include it.", "The program warned of the electronic state or energy of the path's end (unconfirmed state)."]}, "run_times": ["search for the step's paths with the learned potential PET-MAD and D3(BJ) (100 atoms): 708 s on 16 vCPUs (AMD EPYC).", "starts for a second search with the learned potential PET-MAD and D3(BJ) (100 atoms): 433 s on 8 vCPUs (AMD EPYC).", "searches for saddles and their ends with a learned potential, and not DFT (100 atoms): 27 s on one shared H100.", "r²SCAN+rVV10 relaxation, with the learned potential PET-MAD choosing the steps, 3 runs (96 to 100 atoms): 3,096 to 8,326 s each on 16 vCPUs (AMD EPYC 9755, Intel Xeon).", "r²SCAN+rVV10 single point, with a search for lower electronic states, 5 runs (96 to 100 atoms): 2,529 to 4,093 s each on 16 vCPUs (AMD EPYC, AMD EPYC 9755, Intel Xeon).", "r²SCAN+rVV10 relaxation of a molecule in the DFT code, with the learned potential PET-MAD choosing the steps (4 atoms): 17 s on 8 vCPUs (AMD EPYC).", "r²SCAN+rVV10 single point of a molecule in the DFT code, with a search for lower electronic states (4 atoms): 14 s on 8 vCPUs (AMD EPYC).", "r²SCAN+rVV10 search for saddles and their ends in the DFT code, with the learned potential PET-MAD choosing the steps (100 atoms): 12,201 s on 16 vCPUs (Intel Xeon).", "rev-vdW-DF2 single point, with a search for lower electronic states, 3 runs (96 to 100 atoms): 1,020 to 1,930 s each on 16 vCPUs (AMD EPYC 9755, Intel Xeon).", "RPBE single point, with a search for lower electronic states, 3 runs (96 to 100 atoms): 1,019 to 2,738 s each on 16 vCPUs (AMD EPYC 9755, Intel Xeon 6975P-C, Intel Xeon Platinum 8259CL).", "rev-vdW-DF2 single point of a molecule in the DFT code, with a search for lower electronic states (4 atoms): 11 s on 8 vCPUs (AMD EPYC).", "RPBE single point of a molecule in the DFT code, with a search for lower electronic states (4 atoms): 6 s on 8 vCPUs (AMD EPYC).", "r²SCAN+rVV10 force constants by finite differences in the DFT code, 2 runs (96 to 100 atoms): 3,514 to 5,013 s each on 16 vCPUs (AMD EPYC, AMD EPYC 9755).", "r²SCAN+rVV10 force constants by finite differences in the DFT code (4 atoms): 47 s on 8 vCPUs (AMD EPYC)."]}